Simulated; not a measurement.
{"formula": "BiSI", "space_group": "Pnma", "property": "refractive index and optical absorption", "method": {"name": "r²SCAN with spin–orbit coupling, by independent particles, with the shift that would give HSE06's gap without the coupling, and without excitons, local fields or phonons", "program": "dft", "known_error": "In our tests it missed 15 measured gaps of compounds of Tl, Pb or Bi by 0.4 eV on average, mostly too low, and eight refractive indices were 4% too high."}, "notes": ["Each transition is smeared by 0.1 eV, which limits how well an onset is placed.", "Local fields would lower the index and the absorption most for light polarised perpendicular to its chains.", "The remaining notes are on the crystal's structure and ground state.", "Without spin–orbit coupling, the gap in r²SCAN+rVV10 of a compound of Pb, Bi or Po can be far wider than the real one, as it is in PbTe and Bi₂Te₃.", "With spin–orbit coupling a gap in r²SCAN+rVV10 is usually too narrow, so it needn't be nearer the real one than the gap without."], "caution": "Some of these results are doubtful; see the notes after them.", "structure": {"cell": {"a": 8.578, "b": 4.174, "c": 10.357}, "sites": [["Bi", "4c", 0.1298, 0.25, 0.1232], ["S", "4c", 0.3409, 0.25, 0.4521], ["I", "4c", 0.5094, 0.25, 0.8287]], "relaxed_in": "r²SCAN+rVV10", "starting_structure": "a measured one from the Crystallography Open Database"}, "values": {"refractive_index_at_long_wavelengths": 3.16, "electronic_permittivity": 10.0, "refractive_index_at_589_nm": 3.95, "refractive_index_at_589_nm_by_polarisation": {"along a": 3.46, "along b": 4.36, "along c": 3.99}, "birefringence_at_long_wavelengths": 0.511, "birefringence_at_589_nm": 0.897, "abbe_number": null, "onset_of_direct_absorption_at_1_per_μm_eV": 1.74, "onset_above_band_gap_eV": 0.03, "onset_of_direct_absorption_at_10_per_μm_eV": 1.95, "direct_absorption_at_589_nm_per_μm": 15, "efficiency_of_an_ideal_solar_cell_0.5_μm_thick_by_direct_absorption_percent": 27.5}, "measured": ["The measured band gap is 1.59 eV, at an unstated temperature, by optical measurement, on a single crystal, taken here to be of the form with space group Pnma (quoted by Ran et al., arXiv:1808.07618, 2018).", "A measured gap includes the effects of vibrations and of spin–orbit coupling, which usually narrow it, and an optical one is lower again by the exciton's binding. Where the gap is indirect, a value that isn't said to be direct or indirect may be the lowest direct gap."], "ground_state": {"method": "r²SCAN+rVV10", "program": "dft", "energy_above_hull_meV_per_atom": 0, "magnetic_order": "none"}, "notes_on_the_results": {"notes": ["Every transition is moved up by 0.39 eV, which without the coupling would make the least direct gap 2.50 eV, as in HSE06. The coupling narrows r²SCAN's least direct gap by 0.76 eV, to 1.36 eV, which the shift makes 1.74 eV. It narrows r²SCAN's band gap by 0.76 eV, and the same change turns the 2.48 eV in HSE06 into 1.71 eV.", "The absorption at 589 nm is rough: near that height above the edge, a sum on this k-mesh without the coupling is up to 20% off the converged absorption. The absorption that is given below without the coupling is the converged one.", "Some polarisation reaches 1 per μm at 1.74 eV, and at 1.84 eV all of them do, a spread of 0.10 eV. By axis, it is first reached at 1.84 eV along a, 1.74 eV along b and 1.74 eV along c.", "Up to 9 eV, the mean ε₂, smoothed, has a peak of 13 at 3.6 eV.", "Light of 589 nm lies above the direct gap, so the index there is the real part of a complex one, which we haven't tested and which can change fast with the wavelength. The mean index doesn't rise from 656 nm to 486, where it is 3.98 and 3.74, so it has no Abbe number.", "Sunlight (AM1.5G) offers 22.1 mA/cm² above the band gap of 1.71 eV, of which a film 500 nm thick on a mirror, with no reflection at its front, absorbs 21.2. With only the radiative loss of a perfect absorber with that gap, a film's efficiency would be 27.5%.", "Without the coupling, by the same functional and shift, absorption would reach 1 per μm at 2.50 eV, which is 0.02 eV above its band gap of 2.48 eV; the spread between polarisations would be 0.16 eV; the index at 589 nm would be 3.41; a film's efficiency would be 12.0%.", "The remaining notes are on the crystal's structure and ground state.", "Only estimates put some other structures of this formula higher, so one may still be lower. They rest partly on a stored DFT result in the DFT code's r²SCAN, shifted by a fit to the scale of the DFT code's r²SCAN+rVV10, and partly on a structure that a learned potential relaxed, and DFT didn't."]}, "run_times": {"this_property": ["r²SCAN single point, 2 runs (12 atoms): 9 s (36 k-points) and 15 s (120 k-points) on 4 vCPUs (AMD EPYC).", "r²SCAN single point with band energies, 2 runs (12 atoms, 36 k-points): 9 s (bands at 67 k-points) and 10 s (bands at 49 k-points) on 16 vCPUs (AMD EPYC).", "r²SCAN single point with band energies, 2 runs (12 atoms, 36 k-points): 12 s (bands at 34 k-points) and 12 s (bands at 20 k-points) on 4 vCPUs (AMD EPYC).", "HSE06 single point with band energies (12 atoms, 32 k-points, bands at 6 k-points): 25 s on 16 vCPUs (AMD EPYC).", "r²SCAN+SOC single point with band energies (12 atoms, 36 k-points, with a search for the band edges over many further k-points): 11 s on 16 vCPUs (AMD EPYC).", "r²SCAN+SOC single point with independent-particle optics (12 atoms, 72 k-points, 1,944-point k-mesh for the optics, 130 empty bands): 35 min on 32 vCPUs (AMD EPYC).", "r²SCAN single point with independent-particle optics (12 atoms, 72 k-points, 1,944-point k-mesh for the optics, 65 empty bands): 2.8 min on 16 vCPUs (AMD EPYC).", "r²SCAN single point with independent-particle optics (12 atoms, 60 k-points, 65 empty bands): 16 min on 4 vCPUs (Intel Xeon).", "Together these used 21 vCPU-hours."]}}